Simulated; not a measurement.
{"material": "amorphous SiO₂/largely crystalline HfO₂ with an oxide layer of Bi, at 10.9×10¹⁴ cations/cm²", "family": "thinner and thicker dipole layers between amorphous silica and largely crystalline hafnia", "design": {"dopant": "Bi", "codopant": null, "share": 50, "cations": 12}, "added_cations_1e14_per_cm2": {"Bi": 10.88}, "method": "Learned potentials made this structure. NEP89 quenched the two films, and PET-MAD relaxed them, and then, with every mass set to 25 u, melted the middle of the stack at 5000 K, held it at 3200 K for 4.5 ps, cooled it to 1400 K in 9 ps and then to 100 K, and relaxed it. r²SCAN at 500 eV (PAW, Γ point, dipole correction) then relaxed it for up to 12 steps, towards 0.12 eV/Å. Atoms tagged 0 stayed where the potentials put them, and those tagged 2 moved as one body. The undoped stacks' and crystalline oxides' values were calculated beforehand in the DFT code, with the same PAW files. A threshold shift is the vacuum step of a blank, which is the same stack with a layer of HfO₂, less this stack's. The blank's layer has as many cations as this one. What HSE06 adds to the blank is taken from a blank with eight. No cell was tested for whether bonds still join the silica to the hafnia.", "check_against_measurements": "At this dose the method failed its check. With La, Al and Y, mean shifts from the blank were 0.37 V off, where predicting no shift gives 0.29, though the three came out in the measured order. From the stack with no layer, which wasn't the check's zero, they were 0.20 V off. The measured values were interpolated or scaled from other doses, and the other elements and quantities are unchecked at this one. No measured shift was compared for Bi.", "limits": "There is no silicon channel, gate metal or fixed charge, and the layer was put at the interface by hand. The potentials have no explicit long-range electrostatics. PET-MAD's energies favour large dipoles more than r²SCAN's do, so it probably exaggerates differences between layers. The slab's free faces can set its gap. The melt's height is fixed by an assumed volume for each oxide, which the added thickness mostly repeats.", "note": "This is one small glass. Its step scatters from glass to glass by 0.6 to 1.2 V, depending on the layer, so only the mean of many is a prediction. A state's shares are as the DFT code divides it among the atoms, and another division would give other shares.", "zero_of_the_shifts": "The blank only adds HfO₂ to HfO₂, which should shift nothing, yet its vacuum step lies 0.41 ± 0.05 V from that of the stack with no layer, for an unknown cause. So the zero of these shifts is unsure by about that much, and those from the blank were mostly more negative than the measured ones.", "threshold_shift_of_all_cells_V": {"mean": -0.987, "standard_error": 0.062, "cells": 127, "mean_from_the_stack_with_no_layer": -0.577}, "r2SCAN": {"vacuum_step_hafnia_less_silica_eV": -1.339, "slab_gap_eV": 3.069, "highest_filled_state_shares": {"Si": 0.01, "O": 0.8, "Hf": 0.01, "Bi": 0.18}, "lowest_empty_state_shares": {"Si": 0.01, "O": 0.43, "Hf": 0.03, "Bi": 0.53}, "threshold_shift_V": -0.384, "largest_force_left_eV_per_angstrom": 0.057, "dopants": {"Bi": {"effective_coordination_number": 3.79, "oxygen_bond_angstrom": 2.209, "share_of_its_oxygens_on_Si": 0.38, "share_of_its_oxygens_on_Hf": 0.53}}, "Si_O_Si_bridges": 40, "oxygens_on_one_Si": 16, "O_O_bonds": 0}, "structure_from_the_learned_potentials": {"cell_angstrom": [10.5, 10.5, 31.0], "elements": "Si Si O O Si O O Si O Si Si Si O O O O Si Si O O O O Si O O O O O Si O Si O O O O O Si O Si O Si O O O O O O O O O Si O Si Si Si Si O Si O O O O O Si Si O O O O O O Si O O O O O O Hf O O O O O Hf O O Hf O Hf O O Hf O O O Hf Hf O Hf Hf O O Hf O O O O Hf Hf O Hf Hf Hf O O O O Hf O O O O O O O Hf O Hf Hf O O Hf O O O O Hf Hf Hf O Hf O O O Bi O Bi Bi Bi O Bi O O O O O Bi Bi O O O O Bi O O Bi Bi O O Bi O O Bi", "tags": "100111101110010111010010101001011010100111000111111010001110000100111010112212212112222221111121121222211212222121211112221111112122212121211122111111111111111111111111111111", "positions_angstrom": [[9.454, 6.397, 14.228], [10.06, 7.42, 6.2], [2.42, 7.739, 7.339], [3.317, 8.134, 9.701], [0.735, 4.521, 17.063], [0.592, 3.425, 9.355], [6.386, 5.752, 9.826], [6.4, 3.985, 6.747], [5.386, 9.455, 10.13], [3.014, 1.82, 11.402], [6.079, 2.111, 11.29], [7.18, 6.887, 5.894], [9.618, 8.591, 7.252], [8.65, 1.735, 14.213], [2.889, 2.609, 8.263], [0.591, 9.443, 9.617], [0.724, 3.62, 10.959], [7.403, 4.537, 9.542], [6.654, 5.325, 5.804], [0.517, 5.192, 11.34], [2.307, 5.9, 5.543], [6.117, 7.909, 5.164], [5.118, 5.438, 10.788], [0.992, 3.598, 6.737], [4.14, 4.53, 9.86], [8.722, 7.001, 5.334], [9.698, 7.495, 10.553], [6.251, 1.048, 8.311], [8.091, 9.01, 7.617], [5.399, 4.743, 12.219], [3.432, 8.661, 8.189], [2.239, 3.246, 11.419], [2.94, 1.357, 12.959], [0.709, 1.144, 8.184], [6.84, 3.279, 10.418], [4.889, 4.062, 7.316], [9.617, 6.014, 11.168], [2.571, 5.163, 8.017], [4.986, 8.916, 5.789], [2.133, 0.816, 10.481], [1.556, 0.115, 9.121], [9.734, 9.926, 11.852], [0.806, 8.001, 5.296], [0.138, 6.085, 6.961], [6.625, 2.439, 6.166], [8.152, 7.873, 17.474], [4.524, 1.909, 10.838], [6.156, 2.185, 12.89], [3.61, 6.43, 14.138], [8.801, 5.018, 10.178], [4.342, 8.472, 10.909], [2.778, 10.134, 8.182], [0.072, 8.802, 11.015], [1.266, 2.675, 8.072], [3.678, 4.028, 8.383], [6.469, 0.862, 6.686], [4.783, 6.954, 11.299], [7.442, 8.009, 16.021], [6.811, 9.434, 15.652], [7.447, 4.266, 7.946], [7.717, 10.283, 6.63], [4.834, 8.659, 7.395], [3.55, 8.438, 5.102], [6.55, 10.447, 9.558], [1.484, 5.181, 6.792], [7.299, 7.582, 7.38], [10.162, 2.681, 11.786], [7.793, 9.513, 9.112], [2.334, 9.373, 14.628], [5.354, 0.035, 5.761], [3.824, 8.99, 12.342], [2.321, 7.546, 5.724], [0.353, 9.402, 20.702], [5.758, 6.464, 21.078], [3.715, 4.371, 25.847], [6.16, 7.866, 25.895], [7.794, 0.929, 22.218], [6.48, 6.114, 24.083], [7.597, 0.866, 24.362], [5.631, 9.366, 20.74], [3.759, 6.11, 23.886], [1.711, 4.517, 18.374], [3.096, 7.863, 22.136], [9.014, 9.613, 23.886], [7.597, 4.365, 24.369], [8.968, 7.866, 25.843], [3.714, 0.866, 25.838], [2.348, 7.863, 24.364], [6.155, 0.861, 25.887], [2.149, 7.71, 13.584], [8.943, 6.16, 12.652], [6.239, 6.882, 15.988], [9.225, 9.815, 21.707], [7.818, 2.564, 20.125], [8.961, 0.868, 25.839], [4.204, 3.657, 17.123], [1.302, 0.702, 20.433], [10.262, 6.113, 25.472], [8.302, 7.865, 21.917], [2.348, 4.365, 24.369], [5.013, 9.612, 25.466], [6.479, 2.616, 24.08], [1.234, 9.614, 24.084], [9.249, 2.178, 18.417], [5.085, 0.953, 21.925], [6.159, 4.361, 25.898], [10.406, 4.257, 22.092], [9.007, 2.619, 23.886], [5.011, 6.112, 25.474], [2.345, 0.866, 24.367], [3.758, 2.622, 23.888], [9.25, 5.905, 21.701], [7.6, 7.863, 24.368], [3.901, 2.599, 21.75], [1.229, 6.113, 24.077], [0.339, 6.167, 20.501], [6.334, 4.368, 14.912], [8.145, 5.651, 20.049], [9.164, 2.674, 21.759], [8.966, 4.371, 25.844], [3.761, 9.611, 23.882], [1.228, 2.614, 24.077], [2.543, 0.817, 22.265], [3.416, 1.414, 15.782], [2.567, 4.391, 22.232], [2.484, 2.549, 20.291], [1.339, 4.385, 20.489], [10.367, 2.905, 20.003], [10.26, 9.613, 25.473], [3.971, 6.026, 21.814], [0.91, 7.862, 25.894], [0.904, 0.866, 25.896], [5.01, 2.614, 25.473], [5.119, 4.228, 21.94], [0.908, 4.362, 25.894], [10.355, 1.054, 21.901], [3.717, 7.864, 25.837], [3.863, 9.73, 21.691], [10.259, 2.614, 25.471], [6.49, 4.408, 20.433], [8.134, 10.099, 20.044], [6.513, 0.821, 20.441], [6.484, 9.612, 24.075], [9.007, 6.116, 23.886], [0.588, 0.895, 18.511], [4.034, 1.709, 18.304], [6.947, 0.818, 10.836], [7.779, 3.547, 13.392], [10.331, 1.017, 13.097], [7.055, 0.99, 16.235], [5.2, 2.614, 19.999], [5.648, 6.327, 13.777], [7.82, 4.338, 22.211], [1.681, 4.35, 15.755], [5.812, 5.19, 18.677], [7.62, 2.901, 17.409], [10.237, 3.256, 17.142], [7.532, 4.963, 16.736], [3.818, 5.59, 18.015], [8.535, 7.597, 14.848], [1.281, 8.21, 11.898], [9.021, 4.984, 14.92], [3.199, 5.512, 20.051], [0.571, 0.075, 16.571], [5.981, 0.712, 18.302], [0.82, 8.677, 17.192], [10.117, 7.55, 18.468], [6.956, 7.849, 19.968], [10.346, 5.884, 17.172], [0.502, 6.831, 14.24], [4.037, 10.497, 14.143], [8.93, 0.536, 17.138], [3.032, 10.266, 19.957], [3.462, 3.45, 15.099]]}, "structure_after_r2SCAN": {"cell_angstrom": [10.5, 10.5, 31.0], "elements": "Si Si O O Si O O Si O Si Si Si O O O O Si Si O O O O Si O O O O O Si O Si O O O O O Si O Si O Si O O O O O O O O O Si O Si Si Si Si O Si O O O O O Si Si O O O O O O Si O O O O O O Hf O O O O O Hf O O Hf O Hf O O Hf O O O Hf Hf O Hf Hf O O Hf O O O O Hf Hf O Hf Hf Hf O O O O Hf O O O O O O O Hf O Hf Hf O O Hf O O O O Hf Hf Hf O Hf O O O Bi O Bi Bi Bi O Bi O O O O O Bi Bi O O O O Bi O O Bi Bi O O Bi O O Bi", "tags": "100111101110010111010010101001011010100111000111111010001110000100111010112212212112222221111121121222211212222121211112221111112122212121211122111111111111111111111111111111", "positions_angstrom": [[9.696, 6.361, 14.122], [10.06, 7.42, 6.2], [2.42, 7.739, 7.339], [3.322, 8.126, 9.694], [1.159, 4.612, 16.884], [0.615, 3.435, 9.346], [6.434, 5.754, 9.816], [6.4, 3.985, 6.747], [5.39, 9.484, 10.101], [3.081, 1.841, 11.379], [6.135, 2.133, 11.284], [7.18, 6.887, 5.894], [9.618, 8.591, 7.252], [8.785, 1.771, 14.094], [2.889, 2.609, 8.263], [0.614, 9.465, 9.605], [0.804, 3.67, 10.933], [7.458, 4.55, 9.535], [6.654, 5.325, 5.804], [0.641, 5.263, 11.227], [2.307, 5.9, 5.543], [6.117, 7.909, 5.164], [5.162, 5.45, 10.773], [0.992, 3.598, 6.737], [4.175, 4.546, 9.847], [8.722, 7.001, 5.334], [9.753, 7.545, 10.525], [6.251, 1.048, 8.311], [8.091, 9.01, 7.617], [5.472, 4.793, 12.214], [3.432, 8.661, 8.189], [2.31, 3.268, 11.391], [3.066, 1.378, 12.934], [0.709, 1.144, 8.184], [6.927, 3.292, 10.427], [4.889, 4.062, 7.316], [9.718, 6.046, 11.085], [2.571, 5.163, 8.017], [4.986, 8.916, 5.789], [2.167, 0.842, 10.478], [1.573, 0.135, 9.122], [9.644, 10.029, 11.738], [0.806, 8.001, 5.296], [0.138, 6.085, 6.961], [6.625, 2.439, 6.166], [8.484, 7.896, 17.33], [4.588, 1.941, 10.801], [6.221, 2.234, 12.883], [3.832, 6.561, 14.103], [8.868, 5.052, 10.121], [4.372, 8.477, 10.868], [2.778, 10.134, 8.182], [0.06, 8.882, 11.011], [1.266, 2.675, 8.072], [3.678, 4.028, 8.383], [6.469, 0.862, 6.686], [4.842, 6.975, 11.251], [7.725, 8.068, 15.906], [7.206, 9.532, 15.525], [7.447, 4.266, 7.946], [7.717, 10.283, 6.63], [4.834, 8.659, 7.395], [3.55, 8.438, 5.102], [6.57, 10.463, 9.553], [1.484, 5.181, 6.792], [7.299, 7.582, 7.38], [10.23, 2.776, 11.781], [7.804, 9.516, 9.111], [2.598, 9.439, 14.65], [5.354, 0.035, 5.761], [3.858, 8.994, 12.296], [2.321, 7.546, 5.724], [0.843, 9.513, 20.524], [6.241, 6.559, 20.914], [4.236, 4.48, 25.673], [6.682, 7.974, 25.72], [8.299, 1.032, 22.05], [7.002, 6.222, 23.908], [8.118, 0.974, 24.188], [6.107, 9.466, 20.591], [4.281, 6.219, 23.712], [2.133, 4.663, 18.197], [3.589, 7.976, 21.964], [9.535, 9.722, 23.711], [8.119, 4.474, 24.194], [9.489, 7.975, 25.669], [4.235, 0.975, 25.663], [2.87, 7.972, 24.19], [6.677, 0.97, 25.713], [2.344, 7.826, 13.542], [9.088, 6.137, 12.584], [6.451, 7.022, 15.901], [9.72, 9.918, 21.536], [8.298, 2.664, 19.961], [9.483, 0.976, 25.665], [4.608, 3.752, 16.978], [1.761, 0.818, 20.26], [10.783, 6.222, 25.297], [8.8, 7.966, 21.736], [2.87, 4.474, 24.194], [5.535, 9.72, 25.292], [7.0, 2.724, 23.906], [1.755, 9.723, 23.91], [9.698, 2.27, 18.255], [5.58, 1.063, 21.775], [6.681, 4.469, 25.724], [10.902, 4.36, 21.898], [9.529, 2.728, 23.712], [5.532, 6.221, 25.3], [2.867, 0.974, 24.192], [4.28, 2.73, 23.714], [9.738, 6.008, 21.518], [8.122, 7.972, 24.194], [4.388, 2.709, 21.586], [1.751, 6.222, 23.903], [0.814, 6.278, 20.316], [6.558, 4.493, 14.832], [8.625, 5.75, 19.866], [9.66, 2.773, 21.591], [9.487, 4.48, 25.67], [4.283, 9.72, 23.708], [1.75, 2.723, 23.903], [3.036, 0.938, 22.082], [3.792, 1.486, 15.677], [3.062, 4.498, 22.048], [2.984, 2.665, 20.095], [1.818, 4.496, 20.298], [10.862, 2.962, 19.832], [10.782, 9.722, 25.299], [4.449, 6.135, 21.636], [1.432, 7.97, 25.72], [1.426, 0.974, 25.721], [5.532, 2.723, 25.299], [5.606, 4.338, 21.782], [1.43, 4.47, 25.72], [10.853, 1.156, 21.746], [4.239, 7.973, 25.662], [4.346, 9.846, 21.519], [10.781, 2.723, 25.297], [6.966, 4.502, 20.28], [8.617, 10.189, 19.886], [6.993, 0.919, 20.29], [7.006, 9.721, 23.9], [9.529, 6.224, 23.711], [1.039, 0.964, 18.336], [4.454, 1.801, 18.196], [6.975, 0.822, 10.835], [7.928, 3.603, 13.288], [10.426, 1.028, 12.976], [7.424, 1.072, 16.132], [5.676, 2.711, 19.844], [5.855, 6.443, 13.706], [8.316, 4.44, 22.032], [2.105, 4.458, 15.58], [6.255, 5.276, 18.523], [8.063, 3.019, 17.277], [10.713, 3.306, 16.976], [7.858, 5.052, 16.629], [4.274, 5.702, 17.824], [8.765, 7.556, 14.731], [1.249, 8.442, 11.994], [9.29, 4.93, 14.793], [3.67, 5.63, 19.869], [0.954, 0.164, 16.388], [6.414, 0.776, 18.204], [1.12, 8.735, 16.949], [10.488, 7.601, 18.266], [7.43, 7.954, 19.817], [10.708, 5.938, 16.986], [0.736, 6.804, 14.128], [4.282, 10.575, 14.068], [9.317, 0.633, 17.003], [3.521, 10.4, 19.778], [3.882, 3.526, 14.947]]}, "run_times": ["melt and quench of 2 cells with the learned potential PET-MAD, 64 runs (174 atoms): 2,103 to 5,799 s each on 4 vCPUs (AMD EPYC, Intel Xeon).", "r²SCAN relaxation, 127 runs (174 atoms): 125 to 728 s each on 16 vCPUs (AMD EPYC, Intel Xeon).", "HSE06 single point, 4 runs (174 atoms): 515 to 901 s each on 16 vCPUs (AMD EPYC)."]}